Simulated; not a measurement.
{"formula": "SiS2", "space_group": "P2_1/c", "property": "point defect", "of": {"defect": "As on Si's site"}, "method": {"name": "r²SCAN+rVV10 supercell at one k-point, searched from several starting structures in PBEsol, corrected for its size, and set against HSE06's band edges", "program": "VASP 6.6.1, with our DFT code for the band edges and the permittivity, and pydefect 0.10.1 for the correction", "known_error": "Twenty donors' levels were 0.15 eV from measured ones on average, but the seven deeper than 0.1 eV were 0.4 off and the worst 1.4; formation energies were 0.5 eV off for Schottky and Frenkel pairs, nearly all in halides, and a like calculation of neutral oxygen vacancies was 0.8 eV off."}, "notes": ["Charges from +1 to −1 were calculated, in a supercell of 48 atoms whose images lie 10.8 Å apart. There, at one mean-value k-point, away from Γ, VASP relaxed nine defect structures with PBEsol, and then, with r²SCAN+rVV10, the best at each charge that the defect held. A relaxation stops, often at its first step in the second functional, once it is predicted to gain under 4 meV more in the first or 8 meV in the second, and that gain is counted. One that runs out of steps may have up to 50 meV left. The size correction (after Kumagai and Oba) uses a static permittivity of 4.1 to 6.7 by axis.", "The remaining notes are on the crystal's structure and ground state.", "The gap in r²SCAN+rVV10 is typically 20 to 30% too narrow, by our tests."], "caution": "Some of these results are doubtful; see the notes after them.", "values": {"host_band_gap_eV": 4.08, "stable_charges": [1, 0, -1], "transition_levels": [{"charges": "+1/0", "above_valence_band_eV": 1.68, "below_conduction_band_eV": 2.4}, {"charges": "0/-1", "above_valence_band_eV": 2.13, "below_conduction_band_eV": 1.96}], "formation_energy_with_fermi_level_at_valence_band_top_eV": {"+1": -0.61, "0": 1.08, "-1": 3.2}, "formation_energy_with_fermi_level_in_mid_gap_eV": 1.08, "growth_for_these_energies": {"favours_the_defect": "most", "chemical_potentials_from_elements_at_0_K_eV": {"As": -0.43, "Si": -2.26}, "in_equilibrium_with": ["elemental S", "solid As₂S₃ from the Materials Project"]}, "unpaired_electrons": {"+1": 0, "0": 1, "-1": 0}, "capture_of_a_carrier": {"charge_before": -1, "captures": "hole", "zero_phonon_line_eV": 2.13, "relaxation_energy_eV": 0.49, "mean_phonon_energy_meV": 38, "huang_rhys_factor": 12.8, "classical_barrier_to_nonradiative_capture_eV": 1.37, "emission_peak_if_radiative_eV": 1.64, "emission_width_at_300_K_eV": 0.41}}, "structure": {"cell": {"a": 6.192, "b": 7.814, "c": 5.843, "beta": 103.78}, "sites": [["Si", "4e", 0.1223, 0.1352, 0.1171], ["S", "4e", 0.2286, 0.6065, 0.5115], ["S", "4e", 0.2521, 0.1412, 0.4903]], "relaxed_in": "r²SCAN+rVV10", "starting_structure": "a calculated one from the Materials Project"}, "ground_state": {"method": "r²SCAN+rVV10", "program": "our DFT code", "energy_above_hull_meV_per_atom": 0, "magnetic_order": "none"}, "notes_on_the_results": {"notes": ["Aligned by the mean electrostatic potential, HSE06's valence-band top lies 0.45 eV below r²SCAN+rVV10's, and its conduction-band bottom 0.25 eV above r²SCAN+rVV10's, whose gap is 3.38 eV with the supercell's settings. Unless it is said below, a deep level stays put while those edges move, so its depth changes by that edge's shift.", "At a charge of +1, it has 4 S at 2.20 Å, where Si had 4 S at 2.14 Å. At a charge of 0, with one unpaired electron and 90% of the atoms' spin on three S and one As, it has 4 S at 2.25 to 2.41 Å, where Si had 4 S at 2.14 Å, and lies 0.4 Å off the site. At a charge of −1, it has 4 S at 2.28 to 2.59 Å, where Si had 4 S at 2.14 Å, and lies 0.6 Å off the site, and one S atom has moved 0.7 Å away from the defect's site.", "At a charge of −1 the defect can capture a hole from the valence-band top, which frees 2.13 eV. The atoms then move, by 3.1 amu^½ Å in mass-weighted distance, and give 0.49 eV to phonons, so the emission peaks at 1.64 eV. Of that relaxation, 0.09 eV is the correction for the cell's size, mostly for the ions' polarisation beyond it. The motion and its forces are only those within the cell. By the forces that set off that motion, the phonons' mean energy is 38 meV, and so the Huang–Rhys factor is 13. That makes the band 0.32 eV wide at half its height in the cold, and 0.41 eV at 300 K. The two states' parabolas cross 1.4 eV up, which is the classical barrier to capture without light. Any error in HSE06's gap passes into these energies. Stiff modes rule the phonons' mean energy, so the Huang–Rhys factor is a lower bound. In our tests in GaN, this method's emission peaks were 0.15 to 0.9 eV too low.", "With the Fermi level less than 0.61 eV above the valence-band top, or less than 0.88 eV below the conduction-band bottom, its energy is below zero, so it would form until it had pushed the Fermi level back.", "Only the nearest neighbours are listed, so longer bonds may be left out. HSE06 often makes so wide a gap too narrow, by a few tenths of an eV or, in the widest, by over 2 eV, so levels may lie further from one edge or both than is given, and one just inside the true gap may be missed. The edges' error also passes into the formation energies of charged states, and of those with a shallow or localised carrier."]}, "run_times": {"this_property": ["Our DFT code, r²SCAN single point, 2 runs (12 atoms): 7 s (36 k-points) and 8 s (150 k-points) on 4 vCPUs.", "Our DFT code, r²SCAN single point with band energies, 3 runs (12 atoms): from 8 s (36 k-points, bands at 20 k-points) to 20 s (36 k-points, bands at 109 k-points) on 4 vCPUs (Intel Xeon), summing to 38 s.", "Our DFT code, HSE06 single point with band energies (12 atoms, 20 k-points, bands at 5 k-points): 48 s on 16 vCPUs (AMD EPYC).", "Our DFT code, r²SCAN DFPT Γ-point phonons, permittivity and Born charges with their ground state (12 atoms, 36 k-points, further k-points of its own for the field's response): 50 s on 4 vCPUs (Intel Xeon 6975P-C).", "pydefect, finite-size charge corrections, 9 runs: 2 s each on 4 vCPUs, summing to 18 s.", "Its runs, timed or not, include those on the perfect crystal, and any on an element, but not those behind its hull of competing phases."]}}